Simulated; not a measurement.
{"formula": "Y4GaGeTe2", "space_group": "P2/m", "property": "Bader charges", "method": {"name": "r²SCAN+rVV10, with Bader's analysis of the density", "program": "our DFT code", "known_error": "In our tests on over 100 crystals, our DFT code's and VASP's mean charges of an element differed by 0.01 e in the median, and by about 0.3 e at most, in perchlorates, where our DFT code's match a calculation with all the electrons."}, "notes": ["A Bader charge is not an oxidation state: in a salt it's usually smaller, and in an alloy it also counts how the atoms share the space.", "Our own script averages the atoms' charges, and gives any maximum of the density on a bond between two like atoms of a non-metal or metalloid to those atoms.", "Electrons between the atoms, as in an electride, count as an atom's unless the density has a maximum there.", "The values leave out spin–orbit coupling."], "values": {"mean_charges_e": {"Y": 1.68, "Ga": -1.87, "Ge": -2.06, "Te": -1.4}, "mean_basin_volumes_Å3": {"Y": 16.9, "Ga": 35.3, "Ge": 35.9, "Te": 40.0}}, "structure": {"cell": {"a": 7.259, "b": 4.165, "c": 7.626, "beta": 108.27}, "sites": [["Y", "2m", 0.2609, 0, 0.7771], ["Y", "2n", 0.2452, 0.5, 0.2289], ["Ga", "1a", 0, 0, 0], ["Ge", "1e", 0.5, 0.5, 0], ["Te", "1f", 0, 0.5, 0.5], ["Te", "1g", 0.5, 0, 0.5]], "relaxed_in": "r²SCAN+rVV10", "starting_structure": "a calculated one from the Alexandria database"}, "ground_state": {"method": "r²SCAN+rVV10", "program": "our DFT code", "energy_above_hull_meV_per_atom": 84, "magnetic_order": "none"}, "run_times": {"this_property": ["Our DFT code, r²SCAN+rVV10 single point with Bader charges (8 atoms, 384 k-points): 18 s on 16 vCPUs (AMD EPYC)."]}}